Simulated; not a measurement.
{"series": "Al(CH3CH(CH2)CH3)(EtCp)* → Al(EtCp)* + CH3CH(CH2)CH3* (CH3CH(CH2)CH3 is isobutyl, C4H9) (EtCp is ethylcyclopentadienyl, C7H9), on the clean faces of conductors", "what_changes": "the face", "about": "These values are gathered from the members' own records, and the series may have further members that aren't given here. A pair of members is compared in the methods that have both. The methods disagree on it if two put it in opposite orders, each by more than any stated margin, and it's otherwise too close to tell if one is within that margin. Signs are counted likewise. A percentage is null where the mean size is within the margin. Agreement between methods doesn't show that they're right.", "quantities": [{"quantity": "the reaction's energy, in eV", "methods_and_checks": ["Plane-wave PAW DFT. rev-vdW-DF2 made the structures and vibrations, from starts that learned potentials proposed, and r²SCAN+rVV10, optB88-vdW and RPBE are single points on those structures. optB88-vdW is close kin to rev-vdW-DF2, so their agreement shows little, and RPBE has no dispersion, so it binds large fragments too weakly. A star marks what is adsorbed. Each fragment is alone in its cell on a clean face, where a film that grows is crowded and rough. Energies are electronic, with no zero-point energy unless they say so. Against 9 binding energies of H, O and small molecules on Ru, Rh and Ir, derived from measurements, the mean absolute error was 0.33 eV (29% of the mean size) in rev-vdW-DF2, 0.49 (43%) in r²SCAN+rVV10, 0.33 (29%) in optB88-vdW and 0.29 (25%) in RPBE. In rev-vdW-DF2, all of them were too strong. RPBE's error is mostly that of NH₃ and two alkanes, which it binds too weakly or not at all. In rev-vdW-DF2, 7 differences between them of over 0.2 eV (0.61 on average) were 25% off, and 100% had the right sign. So rev-vdW-DF2 missed our pass mark (0.2 eV and 25%, with differences under 50% off and 85% right in sign). Trends between faces are barely tested. No measured case had a halogen, a precursor or a large ligand, or was on Mo or a compound. In all 26 whole reactions that were checked against tabulated enthalpies (of metal halides, carbonyls and RuO₄), all four methods put the way from the gaseous precursor to the film too far uphill, by a mean 1.6 to 1.9 eV a molecule (47% to 57% of the mean size). Their spread doesn't show this error, and how it's shared among the steps is unknown."], "members": [{"member": "CoAl(110)", "note": "Al(CH3CH(CH2)CH3)(EtCp)* had the program's warning on its electronic state: unconfirmed nonmagnetic state. Al(CH3CH(CH2)CH3)(EtCp)* has a ring that lies on the slab, and holds its Al by only one carbon, so it's well on the way to splitting.", "rev-vdW-DF2": 0.22, "r²SCAN+rVV10": 0.21, "optB88-vdW": 0.16, "RPBE": -0.21}, {"member": "IrAl(110)", "note": "Al(CH3CH(CH2)CH3)(EtCp)* has a ring that lies on the slab, and holds its Al by only one carbon, so it's well on the way to splitting.", "rev-vdW-DF2": 0.22, "r²SCAN+rVV10": 0.31, "optB88-vdW": 0.06, "RPBE": -0.39}, {"member": "NiAl(100)", "note": "Al(CH3CH(CH2)CH3)(EtCp)* has a ring that lies on the slab, and holds its Al by only one carbon, so it's well on the way to splitting. Al(EtCp)* has a ring that lies on the slab, and holds its Al by only one carbon, so it's well on the way to splitting.", "rev-vdW-DF2": -0.34, "r²SCAN+rVV10": -0.38, "optB88-vdW": -0.31, "RPBE": -0.19}, {"member": "NiAl(110)", "rev-vdW-DF2": -0.08, "r²SCAN+rVV10": -0.28, "optB88-vdW": 0.02, "RPBE": -0.27}, {"member": "Ni₂Al₃(10-11)", "note": "Al(CH3CH(CH2)CH3)(EtCp)* has a ring that lies on the slab, and holds its Al by only one carbon, so it's well on the way to splitting.", "rev-vdW-DF2": -0.36, "r²SCAN+rVV10": -0.42, "optB88-vdW": -0.33, "RPBE": -0.89}, {"member": "RuAl(100)", "rev-vdW-DF2": 0.47, "r²SCAN+rVV10": 0.47, "optB88-vdW": 0.42, "RPBE": -0.06}, {"member": "RuAl(110)", "note": "Al(CH3CH(CH2)CH3)(EtCp)* has a ring that lies on the slab, and holds its Al by only one carbon, so it's well on the way to splitting.", "rev-vdW-DF2": 0.01, "r²SCAN+rVV10": -0.23, "optB88-vdW": 0.03, "RPBE": -0.32}], "agreement": {"margin": 0.05, "all methods but RPBE": {"on_each_member's_sign": {"agree": 5, "disagree": 0, "too_close_to_tell": 2}, "on_each_pair's_order": {"agree": 16, "disagree": 1, "too_close_to_tell": 4}}, "all methods": {"on_each_member's_sign": {"agree": 2, "disagree": 3, "too_close_to_tell": 2}, "on_each_pair's_order": {"agree": 12, "disagree": 6, "too_close_to_tell": 3}}, "r²SCAN+rVV10 against rev-vdW-DF2": {"on_each_member's_sign": {"agree": 6, "disagree": 0, "too_close_to_tell": 1}, "on_each_pair's_order": {"agree": 18, "disagree": 0, "too_close_to_tell": 3}, "mean_difference": -0.0657, "mean_absolute_difference_as_percent_of_the_mean_size": 37.6, "mean_absolute_difference_in_changes_between_members_as_percent_of_their_mean_size": 36.8}, "optB88-vdW against rev-vdW-DF2": {"on_each_member's_sign": {"agree": 5, "disagree": 0, "too_close_to_tell": 2}, "on_each_pair's_order": {"agree": 16, "disagree": 0, "too_close_to_tell": 5}, "mean_difference": -0.0129, "mean_absolute_difference_as_percent_of_the_mean_size": 26.5, "mean_absolute_difference_in_changes_between_members_as_percent_of_their_mean_size": 26.6}, "RPBE against rev-vdW-DF2": {"on_each_member's_sign": {"agree": 3, "disagree": 3, "too_close_to_tell": 1}, "on_each_pair's_order": {"agree": 12, "disagree": 5, "too_close_to_tell": 4}, "mean_difference": -0.353, "mean_absolute_difference_as_percent_of_the_mean_size": 162.9, "mean_absolute_difference_in_changes_between_members_as_percent_of_their_mean_size": 80.8}}}, {"quantity": "the barrier, as the rise from the reactants to the highest of them, the top and the products, in eV", "methods_and_checks": ["Plane-wave PAW DFT. rev-vdW-DF2 made the structures and vibrations, from starts that learned potentials proposed, and r²SCAN+rVV10, optB88-vdW and RPBE are single points on those structures. optB88-vdW is close kin to rev-vdW-DF2, so their agreement shows little, and RPBE has no dispersion, so it binds large fragments too weakly. A star marks what is adsorbed. Each fragment is alone in its cell on a clean face, where a film that grows is crowded and rough. Energies are electronic, with no zero-point energy unless they say so. Against 15 barriers of small molecules on Ru, Rh, Ir and NiAl, derived from measurements (three are those of functionals that match molecular beams, one of them RPBE), the mean absolute error was 0.41 eV (46% of the mean size) in rev-vdW-DF2, 0.50 (55%) in r²SCAN+rVV10, 0.35 (39%) in optB88-vdW and 0.16 (18%) in RPBE. On average rev-vdW-DF2 put the 7 from the gas 0.56 eV (77%) too low, the 5 splittings on the surface 0.29 eV (31%) too low and the 3 recombinations 0.28 eV (22%) too high. In rev-vdW-DF2, 29 differences between them of over 0.2 eV (0.87 on average) were 58% off, and 86% had the right sign. So rev-vdW-DF2 missed our pass mark (0.2 eV and 25%, with differences under 50% off and 85% right in sign). RPBE met it. Trends between faces are barely tested. No measured case had a halogen, a precursor or a large ligand, or was on Mo or a silicide. In all 26 whole reactions that were checked against tabulated enthalpies (of metal halides, carbonyls and RuO₄), all four methods put the way from the gaseous precursor to the film too far uphill, by a mean 1.6 to 1.9 eV a molecule (47% to 57% of the mean size). Their spread doesn't show this error, and how it's shared among the steps is unknown."], "members": [{"member": "CoAl(110)", "note": "Al(CH3CH(CH2)CH3)(EtCp)* had the program's warning on its electronic state: unconfirmed nonmagnetic state. Al(CH3CH(CH2)CH3)(EtCp)* has a ring that lies on the slab, and holds its Al by only one carbon, so it's well on the way to splitting.", "rev-vdW-DF2": 0.9, "r²SCAN+rVV10": 0.89, "optB88-vdW": 1.0, "RPBE": 1.27}, {"member": "IrAl(110)", "note": "Al(CH3CH(CH2)CH3)(EtCp)* has a ring that lies on the slab, and holds its Al by only one carbon, so it's well on the way to splitting. ", "rev-vdW-DF2": 1.67, "r²SCAN+rVV10": 1.83, "optB88-vdW": 1.46, "RPBE": 1.46}, {"member": "NiAl(100)", "note": "Al(CH3CH(CH2)CH3)(EtCp)* has a ring that lies on the slab, and holds its Al by only one carbon, so it's well on the way to splitting. Al(EtCp)* has a ring that lies on the slab, and holds its Al by only one carbon, so it's well on the way to splitting.", "rev-vdW-DF2": 0.62, "r²SCAN+rVV10": 0.49, "optB88-vdW": 0.7, "RPBE": 0.88}, {"member": "NiAl(110)", "rev-vdW-DF2": 0.36, "r²SCAN+rVV10": 0.31, "optB88-vdW": 0.39, "RPBE": 0.41}, {"member": "Ni₂Al₃(10-11)", "note": "The Al–C distance is already 2.70 Å in the minimum before this saddle, which is past what counts as a bond. Al(CH3CH(CH2)CH3)(EtCp)* has a ring that lies on the slab, and holds its Al by only one carbon, so it's well on the way to splitting.", "rev-vdW-DF2": 0.58, "r²SCAN+rVV10": 0.51, "optB88-vdW": 0.62, "RPBE": 0.58}, {"member": "RuAl(100)", "rev-vdW-DF2": 0.83, "r²SCAN+rVV10": 0.99, "optB88-vdW": 0.8, "RPBE": 0.46}, {"member": "RuAl(110)", "note": "Al(CH3CH(CH2)CH3)(EtCp)* has a ring that lies on the slab, and holds its Al by only one carbon, so it's well on the way to splitting.", "rev-vdW-DF2": 0.57, "r²SCAN+rVV10": 0.61, "optB88-vdW": 0.61, "RPBE": 0.65}], "agreement": {"margin": 0.05, "all methods but RPBE": {"on_each_member's_sign": {"agree": 7, "disagree": 0}, "on_each_pair's_order": {"agree": 17, "disagree": 2, "too_close_to_tell": 2}}, "all methods": {"on_each_member's_sign": {"agree": 7, "disagree": 0}, "on_each_pair's_order": {"agree": 13, "disagree": 5, "too_close_to_tell": 3}}, "r²SCAN+rVV10 against rev-vdW-DF2": {"on_each_member's_sign": {"agree": 7, "disagree": 0}, "on_each_pair's_order": {"agree": 17, "disagree": 1, "too_close_to_tell": 3}, "mean_difference": 0.0143, "mean_absolute_difference_as_percent_of_the_mean_size": 11.2, "mean_absolute_difference_in_changes_between_members_as_percent_of_their_mean_size": 29.3}, "optB88-vdW against rev-vdW-DF2": {"on_each_member's_sign": {"agree": 7, "disagree": 0}, "on_each_pair's_order": {"agree": 18, "disagree": 0, "too_close_to_tell": 3}, "mean_difference": 0.00714, "mean_absolute_difference_as_percent_of_the_mean_size": 9.6, "mean_absolute_difference_in_changes_between_members_as_percent_of_their_mean_size": 24.0}, "RPBE against rev-vdW-DF2": {"on_each_member's_sign": {"agree": 7, "disagree": 0}, "on_each_pair's_order": {"agree": 14, "disagree": 3, "too_close_to_tell": 4}, "mean_difference": 0.0257, "mean_absolute_difference_as_percent_of_the_mean_size": 24.2, "mean_absolute_difference_in_changes_between_members_as_percent_of_their_mean_size": 66.9}}}]}